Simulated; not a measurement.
{"formula": "Sr3AgSn2", "space_group": "Pnma", "property": "Mössbauer parameters", "of": {"nucleus": "119Sn"}, "method": {"name": "r²SCAN", "program": "dft", "known_error": "In our tests its isomer shifts missed 27 measured ones by 0.12 mm/s on average, and its splittings were typically a quarter off, and too large for tin(II)."}, "notes": ["The parameters are for atoms at rest. Velocities are for the γ ray of 23.87 keV. The splitting has the sign of eQVzz, for the excited level's tabulated quadrupole moment Q of −132 mb (Stone, IAEA, INDC(NDS)-0833, 2021). A site's number counts its element's sites in the structure's order.", "The isomer shift is against CaSnO₃ or SnO₂, from the density at the nucleus by a straight line that is fitted to the measured shifts of 27 sites. How well it ranks similar crystals hasn't been tested.", "Spin–orbit coupling is left out, which can move the gradients at and beside Sn. In our tests it moved some heavy elements' by next to nothing, and Bi's in Bi₂Se₃ by over half."], "values": {"sites": {"Sn1": {"isomer_shift_mm_per_s": 2.01, "quadrupole_splitting_mm_per_s": 0.84, "Vzz_1e21_V_per_m2": -9.27, "asymmetry": 0.74, "Vzz_axis": "at 48° to its shortest bond (to Ag)"}, "Sn2": {"isomer_shift_mm_per_s": 1.9, "quadrupole_splitting_mm_per_s": -0.83, "Vzz_1e21_V_per_m2": 9.51, "asymmetry": 0.55, "Vzz_axis": "along b"}}, "mean_isomer_shift_mm_per_s": 1.95}, "structure": {"cell": {"a": 13.33, "b": 4.704, "c": 13.171}, "sites": [["Sr", "4c", 0.0511, 0.25, 0.1239], ["Sr", "4c", 0.2148, 0.25, 0.8009], ["Sr", "4c", 0.3816, 0.25, 0.055], ["Ag", "4c", 0.1275, 0.25, 0.3728], ["Sn", "4c", 0.3047, 0.25, 0.494], ["Sn", "4c", 0.4789, 0.25, 0.812]], "relaxed_in": "r²SCAN", "starting_structure": "a calculated one from the Alexandria database"}, "ground_state": {"method": "r²SCAN", "program": "dft", "energy_above_hull_meV_per_atom": 37, "magnetic_order": "none"}, "notes_on_the_results": {"notes": ["At Sn1, a coarser mesh of k-points changes the quadrupole splitting by 0.08 mm/s.", "At Sn2, a coarser mesh of k-points changes the quadrupole splitting by 0.04 mm/s.", "By Löwdin's projections, Sn1's valence shell holds 1.41 s and 3.28 p electrons, of which the p orbital along the axis of Vzz holds 1.18 electrons, and the two across it 1.05 each on average; Sn2's valence shell holds 1.38 s and 3.37 p electrons, of which the p orbital along the axis of Vzz holds 1.04 electrons, and the two across it 1.16 each on average. These counts move charge from anions to cations, so they compare only between sites with like neighbours, and to about 0.03 electron. In our tests an imbalance of under 0.2 electron followed the gradient poorly. In a few test crystals an s electron was worth about +3.6 mm/s of shift, and a p electron −0.4."]}, "run_times": {"this_property": ["r²SCAN single point with electric field gradients, 2 runs (24 atoms): 29 s (224 k-points) and 43 s (108 k-points) on 16 vCPUs.", "r²SCAN single point (24 atoms, 108 k-points): 37 s on 16 vCPUs (AMD EPYC).", "Together these used 29 vCPU-minutes."]}}